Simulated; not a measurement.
{"formula": "LaPd8Pt4", "space_group": "I4/mmm", "property": "relaxed structure and formation energy", "method": {"name": "r²SCAN", "program": "dft", "known_error": "On alloys and other crystals with few anions or none in our tests, it missed measured formation enthalpies by 0.05 eV per atom and volumes by 1.5% on average. Its competing phases and elements may have used any of our builds. Put on one zero, their energies agreed within 0.13 meV per atom in nine of ten, but about one magnetic run in fifty ended in another state."}, "notes": ["A learned potential took the relaxation's first steps, and DFT finished it. No distortion of lower symmetry was looked for, except any that an order of spins or orbitals brings, so the crystal may be unstable against one.", "The values with spin–orbit coupling rest on a further run, with no atom moved. All the others leave it out.", "The hull is built from a list of measured and predicted phases of these elements, in the same method. Most of those were relaxed by a learned potential and then loosely by DFT, which in a few left the potential's cell as it was.", "In our tests the cohesive energies of 22 transition metals missed by 0.4 eV per atom on average, and a compound carries its elements' errors in proportion.", "The states at the Fermi level are averaged over about 0.1 eV.", "A label such as Pd1 counts that element's sites, in the structure's order.", "The formation energy is relative to double hcp La, fcc Pd (ferromagnetic in r²SCAN, unlike the real metal; the moments lower that metal by about 10 meV per Pd atom) and fcc Pt.", "Our list of phases has no other structure of this formula, so none was compared."], "values": {"formation_energy_eV_per_atom": -0.337, "energy_above_hull_meV_per_atom": 35, "cohesive_energy_eV_per_atom": 4.91, "band_gap_eV": 0.0, "states_at_fermi_level_per_eV_per_atom": 1.04, "unenhanced_sommerfeld_coefficient_mJ_per_K2_per_mol_of_atoms": 2.44, "density_g_per_cm3": 13.48, "volume_Å3_per_atom": 16.78, "magnetic_order": "none", "formation_energy_with_spin_orbit_eV_per_atom": -0.337, "band_gap_with_spin_orbit_eV": 0.0, "states_at_fermi_level_with_spin_orbit_per_eV_per_atom": 1.0, "dimensions_of_bonding": 3, "is_polar": false, "nearest_neighbours_Å": {"Pd–Pt": 2.64, "Pd–Pd": 2.76, "La–Pd": 3.16}, "neighbours": {"La": "12 Pd (4 at 3.16 and 8 at 3.32 Å) and 8 Pt at 3.47 Å", "Pd1": "9 Pd (1 at 2.76, 4 at 2.88 and 4 at 3.29 Å), 4 Pt at 2.77 Å and 1 La at 3.16 Å", "Pd2": "4 Pt at 2.64 Å, 6 Pd (2 at 2.84 and 4 at 2.88 Å) and 2 La at 3.32 Å [distorted icosahedron]", "Pt": "8 Pd (4 at 2.64 and 4 at 2.77 Å), 2 Pt at 2.64 Å and 2 La at 3.47 Å [icosahedron]"}, "lowest_mixture_of_other_formulas": [{"formula": "Pd", "share_of_atoms": 0.538}, {"formula": "LaPdPt4", "space_group": "P-6m2", "share_of_atoms": 0.462, "formation_energy_eV_per_atom": -0.806, "structure_is_by_analogy": true}], "energy_above_that_mixture_meV_per_atom": 35}, "structure": {"cell": {"a": 9.085, "c": 5.285}, "sites": [["La", "2a", 0, 0, 0], ["Pd", "8i", 0.3479, 0, 0], ["Pd", "8j", 0.2787, 0.5, 0], ["Pt", "8f", 0.25, 0.25, 0.25]], "relaxed_in": "r²SCAN", "before_relaxation": {"source": "a calculated one from the Alexandria database", "space_group": "I4/mmm", "cell": {"a": 9.166, "c": 5.323}, "sites": [["La", "2a", 0, 0, 0], ["Pd", "8i", 0.3477, 0, 0], ["Pd", "8j", 0.2797, 0.5, 0], ["Pt", "8f", 0.25, 0.25, 0.25]]}}, "notes_on_the_results": {"notes": ["The relaxed crystal is itself among the listed phases, one from Alexandria.", "No lower state came from starting with parallel or opposed spins."]}, "run_times": {"relaxation_and_ground_state": ["The learned potential PET-MAD, first guess at the structure, which DFT may not use (13 atoms): 13 s on 4 vCPUs (AMD EPYC).", "r²SCAN single point, 15 runs (13 atoms): from 13 s to 49 s (both of those: 160 k-points, spin-polarised, light settings) on 4 vCPUs, summing to 6.5 min.", "r²SCAN single point, 6 runs (spin-polarised, light settings): from 13 s (13 atoms, 160 k-points) to 1.8 min (26 atoms, 96 k-points) on 16 vCPUs (Intel Xeon), summing to 3.9 min.", "r²SCAN relaxation (13 atoms, 160 k-points, 5 steps): 12 s on 16 vCPUs (Intel Xeon).", "r²SCAN single point with band energies (13 atoms, 256 k-points, bands at 140 k-points): 30 s on 16 vCPUs (Intel Xeon).", "r²SCAN single point with density of states (13 atoms, 6×6×6 k-mesh, 12×12×12 k-mesh for the density of states): 16 s on 16 vCPUs (Intel Xeon).", "r²SCAN+SOC single point with density of states (13 atoms, 6×6×6 k-mesh, 12×12×12 k-mesh for the density of states): 2.3 min on 16 vCPUs (Intel Xeon).", "Together these used 2.4 vCPU-hours."]}}